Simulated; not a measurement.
{"formula": "FeAlSb6", "space_group": "C2/m", "property": "magnetic ground state among collinear orders", "method": {"name": "r²SCAN+rVV10", "program": "dft", "known_error": "On metals of V to Ni other than oxides and halides in our tests, it told rightly whether a magnet has a net moment or is an antiferromagnet in 82 of 96, made strong magnets' net moments 14% too large on average, and gave moments to 13 of 22 that have no magnetic order. Its competing phases and elements may have used any of our builds. Put on one zero, their energies agreed within 0.13 meV per atom in nine of ten, but about one magnetic run in fifty ended in another state."}, "notes": ["The moments are spins alone, and a site's is that within a sphere whose radius is about 0.4 of its atom's shortest bond.", "The values with spin–orbit coupling rest on a further run, with no atom moved and the spins started along c. All the others leave it out.", "r²SCAN puts the magnetic metals Cr, Fe and Co too low in energy beside many of their compounds, so one that has been made can seem unstable, most of all where that element is among its competing phases.", "Plain r²SCAN's moments in the antiferromagnetic metals that we tested were about right where the measured ones are large, but 1 to 2 μB too high where those are about 2 μB or less. Plain r²SCAN also gives moments, small or large, to many metals that have no magnetic order."], "caution": "Some of these results are doubtful; see the notes after them.", "values": {"magnetic_order": "antiferromagnetic", "kind_of_order_is_decided_in_this_method": true, "net_moment_μB_per_formula_unit": 0.0, "site_moments_μB": {"Fe": [1.39, -1.39]}, "with_spin_orbit": {"sizes_of_spin_moments_μB": {"Fe": 1.41}}, "without_it_on_the_same_k_points": {"sizes_of_spin_moments_μB": {"Fe": 1.42}}, "list_of_orders": [{"order": "the ground state's order (spins opposed in all of the Fe–Fe pairs at 4.68 Å, none at 6.62 Å and none at 6.72 Å)", "energy_meV_per_magnetic_atom": -24}, {"order": "spins opposed in all of the Fe–Fe pairs at 4.68 Å, none at 6.62 Å and all at 6.72 Å", "energy_meV_per_magnetic_atom": -13.2}, {"order": "spins opposed in all of the Fe–Fe pairs at 4.68 Å, all at 6.62 Å and none at 6.72 Å", "energy_meV_per_magnetic_atom": -0.4}, {"order": "parallel spins", "energy_meV_per_magnetic_atom": 0}]}, "structure": {"cell": {"a": 13.221, "b": 9.381, "c": 9.424, "beta": 134.55}, "sites": [["Fe", "4e", 0.25, 0.25, 0], ["Al", "4f", 0.25, 0.25, 0.5], ["Sb", "4i", 0.146, 0, 0.2903], ["Sb", "4i", 0.1563, 0, 0.9847], ["Sb", "8j", 0.0164, 0.3423, 0.6684], ["Sb", "8j", 0.1572, 0.348, 0.1414]], "relaxed_in": "r²SCAN+rVV10", "starting_structure": "a calculated one from the Alexandria database"}, "ground_state": {"method": "r²SCAN+rVV10", "program": "dft", "energy_above_hull_meV_per_atom": 116}, "notes_on_the_results": {"notes": ["By their coarse meshes of k-points, the list's energies can be several meV off.", "Spins are opposed in all of the Fe–Fe pairs at 4.69 Å and in none at 6.61 Å. The spins form alternating (010) layers, 4.7 Å apart.", "This is the lowest state found from 15 collinear starts. The list's distances and energies, per Fe, are from rougher runs with fewer k-points, on the structure relaxed from parallel spins. With the two compared states relaxed and with the full k-points, this state lies 27 meV per Fe below parallel spins. The list leaves out further states, from +3.0 up."]}}